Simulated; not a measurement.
{"fragment": "CFO", "formula": "COF", "face": "Ir(211)", "about": "Part of a network of reactions for the thermal atomic layer deposition of Ir on itself. The slab was cut from the crystal at rev-vdW-DF2's lattice (a = 3.859 Å), and is 8.5 Å thick, with its lowest 50% of atoms held. It has (111) terraces three atoms wide, between (100) steps. In rev-vdW-DF2's tests of this slab with Cl, CO and an adatom, a finer k-mesh than the energies' moved an energy of adsorption by up to 0.008 eV (0.4%), a wider cell (where the site was the same) by 0.009 eV (0.5%), and more held layers by 0.02 eV (1.2%), where the percentages are of those energies' mean size.", "method": "Plane-wave PAW DFT. rev-vdW-DF2 made the structures and vibrations, from starts that learned potentials proposed, and r²SCAN+rVV10, optB88-vdW and RPBE are single points on those structures. optB88-vdW is close kin to rev-vdW-DF2, so their agreement shows little, and RPBE has no dispersion, so it binds large fragments too weakly. A star marks what is adsorbed. Each fragment is alone in its cell on a clean face, where a film that grows is crowded and rough. Energies are electronic, with no zero-point energy unless they say so. The slab is Ir72, with its lowest 36 atoms held, in a cell of 1.09 nm² by 25 Å, with a dipole correction. Its k-mesh is 2×2 shifted for structures and 3×3 shifted for energies, which are extrapolated from a Gaussian smearing of 0.2 eV. Each energy had a search for lower electronic states. rev-vdW-DF2's also tested for a magnet, and the other methods have spin only where it found one. Free molecules and solids were relaxed in rev-vdW-DF2 too, in cells and meshes of their own, and each method has one cutoff for them and the slab. Atoms count as bonded within 1.22 times the sum of their covalent radii plus 0.1 Å, and hollows of different stacking aren't told apart. Wavenumbers are with the slab held still, so by the reduced mass the stretch of a bond to one of its atoms is too low, by up to about half where that atom is much the lighter.", "search": "The learned potential PET-MAD relaxed 112 starts, which were made by docking it at random sites. It then tried 64 changes to the lowest. Another learned potential relaxed 144 more starts. DFT relaxed 2 of the proposed structures.", "known_errors": ["Against 9 binding energies of H, O and small molecules on Ru, Rh and Ir, derived from measurements, the mean absolute error was 0.33 eV (29% of the mean size) in rev-vdW-DF2, 0.49 (43%) in r²SCAN+rVV10, 0.33 (29%) in optB88-vdW and 0.29 (25%) in RPBE. In rev-vdW-DF2, all of them were too strong. RPBE's error is mostly that of NH₃ and two alkanes, which it binds too weakly or not at all. In rev-vdW-DF2, 7 differences between them of over 0.2 eV (0.61 on average) were 25% off, and 100% had the right sign. So rev-vdW-DF2 missed our pass mark (0.2 eV and 25%, with differences under 50% off and 85% right in sign). Trends between faces are barely tested. No measured case had a halogen, a precursor or a large ligand, or was on Mo or a compound.", "A random 75 early fragments were searched again, about three times as hard and from another seed. In rev-vdW-DF2 that found a state over 0.1 eV lower (3% of a mean formation energy) in 6 of them, by at most 0.8 eV. The larger ones among them had had about 50 to 65 starts on PET-MAD, where later ones have 112."], "first_starts_that_became_something_else_on_PET-MAD": {"CO* + F*": 25}, "formation_energy_eV": {"reaction": "H2O(g) + CH4(g) + HF(g) → CFO* + 3.5 H2(g)", "rev-vdW-DF2": 0.94, "r²SCAN+rVV10": 0.97, "optB88-vdW": 0.88, "RPBE": 1.57, "range": "0.69 eV, 63% of their mean size (0.09 eV without RPBE)", "signs": "agree"}, "in_rev-vdW-DF2": {"bonded": "O to 1 Ir; C to 1 Ir", "bonds_to_the_slab_Å": {"O1–Ir(s)": [2.13], "C2–Ir(s)": [1.96]}, "own_bonds_Å": {"O1–C2": 1.26, "C2–F3": 1.34}, "bader_charge_e": -0.4, "bader_charges_e": {"O1": -1.05, "C2": 1.26, "F3": -0.62}, "work_function_eV": {"clean": 5.53, "with_it": 5.78}, "d_band_centre_of_the_bonded_atoms_when_clean_eV": -1.9, "largest_move_of_a_slab_atom_Å": 0.07, "wavenumbers_cm-1": "42 122 162 274 380 523 711 1091 1369", "poses_and_their_eV_above_it_on_the_structures_mesh": [["O to 1 Ir; C to 1 Ir", 0.0], ["O to 1 Ir; C to 1 Ir", 0.57]], "structure_Å": "O1 0.00 0.00 2.04; C2 0.96 -0.79 1.85; F3 1.63 -1.11 2.97; Ir(s) -0.69 0.31 0.05; Ir(s) 1.44 -1.45 0.06"}, "run_times": ["a search for a fragment's poses with the learned potential PET-MAD (75 atoms): 370 s on 16 vCPUs (AMD EPYC).", "relaxations with a learned potential, and not DFT (75 atoms): 17 s on one shared H100.", "rev-vdW-DF2 relaxation of a slab, 3 runs (72 to 75 atoms): 37 to 146 s each on 16 vCPUs (AMD EPYC, Intel Xeon).", "rev-vdW-DF2 single point on a slab, with a search for lower electronic states, 3 runs (72 to 75 atoms): 23 to 630 s each on 16 vCPUs (AMD EPYC, Intel Xeon).", "r²SCAN+rVV10 single point on a slab, with a search for lower electronic states, 2 runs (72 to 75 atoms): 120 to 218 s each on 16 vCPUs (AMD EPYC, Intel Xeon).", "optB88-vdW single point on a slab, with a search for lower electronic states, 2 runs (72 to 75 atoms): 48 to 83 s each on 16 vCPUs (AMD EPYC, Intel Xeon).", "RPBE single point on a slab, with a search for lower electronic states, 2 runs (72 to 75 atoms): 37 to 87 s each on 16 vCPUs (AMD EPYC, Intel Xeon).", "rev-vdW-DF2 force constants of an adsorbate by finite differences in the DFT code (75 atoms): 406 s on 16 vCPUs (Intel Xeon)."]}